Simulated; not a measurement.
{"formula": "Cs2SrNpO6", "space_group": "Fm-3m", "property": "Mössbauer parameters", "of": {"nucleus": "237Np"}, "method": {"name": "r²SCAN", "program": "dft", "known_error": "In our tests its isomer shifts missed 6 measured ones by 6 mm/s on average, of a range of 92."}, "notes": ["The parameters are for atoms at rest. They are calculated with harder PAW data than usual. Velocities are for the γ ray of 59.54 keV.", "The isomer shift is against NpAl₂, from the density at the nucleus by a straight line that is fitted to the measured shifts of 6 sites. So few sites, of which only one is in a metal, make the known error itself unsure. The one of Np(VI) was missed by 16 mm/s when it was left out of the fit.", "The remaining notes are on the crystal's structure and ground state.", "Without a U, r²SCAN can turn an insulating oxide or halide with moments into a metal.", "r²SCAN can give a metal moments that are too large, or that the real one lacks, and can choose the wrong order."], "caution": "The crystal's structure or ground state is in some doubt; see the notes after the results.", "structure": {"cell": {"a": 9.04}, "sites": [["Cs", "8c", 0.25, 0.25, 0.25], ["Sr", "4a", 0, 0, 0], ["Np", "4b", 0.5, 0.5, 0.5], ["O", "24e", 0.2795, 0, 0]], "relaxed_in": "r²SCAN", "starting_structure": "a calculated one from the Alexandria database"}, "values": {"sites": {"Np": {"isomer_shift_mm_per_s": -89, "quadrupole_coupling_mm_per_s": 0}}}, "ground_state": {"method": "r²SCAN", "program": "dft", "energy_above_hull_meV_per_atom": 95, "magnetic_order": "ferromagnetic", "kind_of_order_is_decided_in_this_method": false}, "notes_on_the_results": {"notes": ["No hyperfine field is given, since at Np it usually comes mostly from the 5f electrons' orbital moment, which needs spin–orbit coupling.", "The remaining notes are on the crystal's structure and ground state.", "The magnetic order is undecided, since the lowest states are too close to rank with confidence.", "Spin–orbit coupling takes the ground state's density of states at the Fermi level from 1.06 to 0.79 per eV per atom. So large a change may come from a sharp peak, and is then unreliable."]}, "run_times": {"this_property": ["r²SCAN single point with electric field gradients, 2 runs (10 atoms, spin-polarised, 800 eV cutoff): 75 s (1,024 k-points) and 93 s (13×13×13 k-mesh) on 16 vCPUs (Intel Xeon)."]}}